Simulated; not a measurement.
{"step": "Al(CH3)3Cl* → Al(CH3)3* + Cl*", "face": "η₂-CuAl(001)", "about": "Part of a network of reactions for the thermal atomic layer deposition of CuAl on itself. The slab was cut from the crystal at rev-vdW-DF2's lattice (a = 12.064, b = 4.085, c = 6.914 Å), and is 11.3 Å thick, with its lowest 70% of atoms held and Al and Cu outermost. That cell is monoclinic, with β = 124.9°. In rev-vdW-DF2 it had the lowest surface energy of 43 endings of 6 low-index faces that aren't polar, each in its smallest cell, at chemical potentials midway between those of the film's equilibria with its two neighbouring solids. In rev-vdW-DF2's tests of this slab with Cl, CO and an adatom, a finer k-mesh than the energies' moved an energy of adsorption by up to 0.02 eV (1.6%), a wider cell (where the site was the same) by 0.01 eV (1.1%), and more held layers by 0.05 eV (3.6%), where the percentages are of those energies' mean size. The film is taken to be this form of the crystal, though it may grow in another, or be amorphous.", "method": "Plane-wave PAW DFT in our DFT code. rev-vdW-DF2 made the structures and vibrations, from starts that learned potentials proposed, and r²SCAN+rVV10, optB88-vdW and RPBE are single points on those structures. optB88-vdW is close kin to rev-vdW-DF2, so their agreement shows little, and RPBE has no dispersion, so it binds large fragments too weakly. A star marks what is adsorbed. Each fragment is alone in its cell on a clean face, where a film that grows is crowded and rough. Energies are electronic, with no zero-point energy unless they say so. The slab is Al60Cu55, with its lowest 80 atoms held, in a cell of 1.23 nm² by 30 Å, with a dipole correction. Its k-mesh is 2×2 shifted for structures and 3×3 shifted for energies, which are extrapolated from a Gaussian smearing of 0.2 eV. Each energy had a search for lower electronic states. rev-vdW-DF2's also tested for a magnet, and the other methods have spin only where it found one. Wavenumbers are with the slab held still, so by the reduced mass the stretch of a bond to one of its atoms is too low, by up to about half where that atom is much the lighter. Reactants and products are each at their lowest found, and apart, from runs that aren't among those timed here. For a metal complex that any cycle doses, a whole silane, H2, O2, O3 and N2O, that is only among the forms in which it lands from the gas. Atoms count as bonded within 1.22 times the sum of their covalent radii plus 0.1 Å, and hollows of different stacking aren't told apart.", "search": "The learned potential PET-MAD began 18 scans and 40 guesses with the bonds half made, and refined the lowest, which it also tried at 24 other places. Another learned potential climbed from 32 copies of the lowest tops. DFT tried 2 of the lowest paths, and a lower one may exist. Moves between sites and conformers are taken to be faster than the step. One calculator jumped between all these structures, which is the likely cause of any warning on its trajectory's energy.", "known_errors": ["Against 15 barriers of small molecules on Ru, Rh, Ir and NiAl, derived from measurements (three are those of functionals that match molecular beams, one of them RPBE), the mean absolute error was 0.41 eV (46% of the mean size) in rev-vdW-DF2, 0.50 (55%) in r²SCAN+rVV10, 0.35 (39%) in optB88-vdW and 0.16 (18%) in RPBE. On average rev-vdW-DF2 put the 7 from the gas 0.56 eV (77%) too low, the 5 splittings on the surface 0.29 eV (31%) too low and the 3 recombinations 0.28 eV (22%) too high. In rev-vdW-DF2, 29 differences between them of over 0.2 eV (0.87 on average) were 58% off, and 86% had the right sign. So rev-vdW-DF2 missed our pass mark (0.2 eV and 25%, with differences under 50% off and 85% right in sign). RPBE met it. Trends between faces are barely tested. No measured case had a halogen, a precursor or a large ligand, or was on Mo or a silicide.", "In all 26 whole reactions that were checked against tabulated enthalpies (of metal halides, carbonyls and RuO₄), all four methods put the way from the gaseous precursor to the film too far uphill, by a mean 1.6 to 1.9 eV a molecule (47% to 57% of the mean size). Their spread doesn't show this error, and how it's shared among the steps is unknown.", "A random 162 steps were searched again on PET-MAD alone, about three times as hard and from another seed. In rev-vdW-DF2 its top was over 0.1 eV lower (about 14% of a typical barrier) in 24, and that much higher in 11. Only 10 of the lower ones were converged saddles that lead to the products, and those were at most 0.5 eV lower.", "As a test of the program alone, VASP made r²SCAN+rVV10 single points on the same structures for 1099 steps of smaller fragments without spin. Its barriers differed from our DFT code's by a mean 0.004 eV (0.6% of their mean size), and by at most 0.03."], "outcome": "The top is a saddle that was converged on DFT's forces, with a negative curvature along its mode. DFT relaxations from its two sides gave the structures before and after it. Those could stop at 0.05 eV/Å, so either may be a shelf and no true minimum.", "top_above_the_reactants_eV": {"rev-vdW-DF2": 0.1, "r²SCAN+rVV10": 0.05, "optB88-vdW": 0.18, "RPBE": 0.5, "range": "0.45 eV, 217% of their mean size (0.13 eV without RPBE)"}, "reaction_energy_eV": {"rev-vdW-DF2": -0.26, "r²SCAN+rVV10": -0.35, "optB88-vdW": -0.2, "RPBE": -0.16, "range": "0.19 eV, 78% of their mean size (0.15 eV without RPBE)", "signs": "agree"}, "rates": {"about": "By transition-state theory, at kT/h over the highest in free energy of the top and the two sides, with no tunnelling, diffusion or count of equivalent paths. Where two fragments meet, a constant is per site, and is to be multiplied by both coverages. The adsorbate's atoms vibrate harmonically on a rigid slab, with imaginary modes and those under 50 cm⁻¹ raised to that, which understates the entropy of what is loosely bound.", "°C": [200, 300, 400], "forward": {"rev-vdW-DF2_zero_point_change_to_the_top_eV": -0.01, "rev-vdW-DF2_prefactor_over_the_top_at_300_°C_per_s": "2.3e+11", "log10_rate_constant_per_s": {"rev-vdW-DF2": [10.5, 10.6, 10.7], "r²SCAN+rVV10": [10.9, 11.0, 11.1], "optB88-vdW": [9.5, 9.9, 10.1], "RPBE": [6.2, 7.1, 7.7], "range": [4.7, 3.9, 3.4], "range_without_RPBE": [1.4, 1.1, 1.0]}}, "backward": {"rev-vdW-DF2_zero_point_change_to_the_top_eV": 0.02, "rev-vdW-DF2_prefactor_over_the_top_at_300_°C_per_s": "6.4e+11", "log10_rate_constant_per_s": {"rev-vdW-DF2": [7.8, 8.5, 9.0], "r²SCAN+rVV10": [7.3, 8.1, 8.6], "optB88-vdW": [7.5, 8.2, 8.7], "RPBE": [4.6, 5.8, 6.7], "range": [3.2, 2.7, 2.3], "range_without_RPBE": [0.5, 0.4, 0.4]}}}, "in_rev-vdW-DF2": {"apart": {"Al(CH3)3Cl*": "C to 1 Al; Cl to 1 Al", "Al(CH3)3*": "Al to 2 Al and 1 Cu; C to 1 Al (×2)", "Cl*": "Cl to 1 Al"}, "along_the_path": {"before": {"eV_against_the_top_on_the_structures_mesh": -0.02, "parting_Al1–Cl14_Å": 2.84, "bonded": "Al to 3 Al and 1 Cu; C to 1 Al (×2); Cl to 1 Al"}, "top": {"eV_against_the_top_on_the_structures_mesh": 0.0, "parting_Al1–Cl14_Å": 3.18, "bonded": "Al to 3 Al and 2 Cu; C to 1 Al (×2); Cl to 1 Al"}, "after": {"eV_against_the_top_on_the_structures_mesh": -0.29, "parting_Al1–Cl14_Å": 4.55, "bonded": "Al to 3 Al and 2 Cu; C to 1 Al (×2); Cl to 1 Al"}}, "at_the_top": {"bonds_to_the_slab_Å": {"Al1–Al(s)": [2.64, 2.97, 3.02], "Al1–Cu(s)": [2.67, 2.92], "C6–Al(s)": [2.2], "C10–Al(s)": [2.24], "Cl14–Al(s)": [2.31]}, "own_bonds_Å": {"Al1–C2": 1.99, "Al1–C6": 2.17, "Al1–C10": 2.12}, "bader_charge_e": -1.24, "bader_charges_e": {"Al1": 1.94, "C2": -0.68, "C6": -0.89, "C10": -0.91, "Cl14": -0.83}, "work_function_eV": {"clean": 4.09, "with_it": 4.01}, "d_band_centre_of_the_bonded_atoms_when_clean_eV": -3.68, "largest_move_of_a_slab_atom_Å": 0.37, "wavenumbers_cm-1": "13 70 89 106 110 116 147 159 176 197 211 225 244 262 315 399 410 518 583 592 639 664 679 698 1175 1195 1209 1366 1377 1385 1388 1392 1409 2890 2900 2910 2937 2960 2982 3004 3015 3031", "structure_Å": "Al1 0.00 0.00 1.81; C2 1.10 0.78 3.27; H3 0.83 0.32 4.24; H4 2.18 0.66 3.14; H5 0.88 1.86 3.34; C6 -1.89 1.02 2.18; H7 -2.08 2.10 2.30; H8 -1.54 0.72 3.19; H9 -2.85 0.50 2.02; C10 -0.86 -1.85 2.39; H11 -0.33 -1.56 3.33; H12 -0.51 -2.90 2.30; H13 -1.93 -1.84 2.61; Cl14 2.40 -2.07 2.03; Cu(s) 0.11 -0.32 -1.09; Al(s) 2.34 -0.83 0.09; Al(s) -1.36 1.46 0.08; Cu(s) 1.22 1.54 0.01; Al(s) -1.04 -2.27 0.20"}}, "doubts": ["Some of these results are doubtful; see the notes after them."], "notes_on_the_results": {"doubts": ["On a rigid slab the saddle has no imaginary mode, so its lowest one is left out of the rates."]}, "run_times": ["a search for a fragment's poses with the learned potential PET-MAD (129 atoms): 1,496 s on 16 vCPUs (Intel Xeon).", "a search for a step's saddles with the learned potential PET-MAD (129 atoms): 2,278 s on 16 vCPUs (Intel Xeon).", "rev-vdW-DF2 search for a saddle and its ends in our DFT code, with the learned potential PET-MAD choosing the steps (129 atoms): 874 s on 16 vCPUs (AMD EPYC).", "rev-vdW-DF2 relaxation of a slab in our DFT code (115 atoms): 109 s on 16 vCPUs (Intel Xeon).", "rev-vdW-DF2 single point on a slab in our DFT code, with a search for lower electronic states, 3 runs (115 to 129 atoms): 36 to 599 s each on 16 vCPUs (AMD EPYC, Intel Xeon).", "r²SCAN+rVV10 single point on a slab in our DFT code, with a search for lower electronic states, 2 runs (115 to 129 atoms): 196 to 228 s each on 16 vCPUs (AMD EPYC).", "optB88-vdW single point on a slab in our DFT code, with a search for lower electronic states, 2 runs (115 to 129 atoms): 135 to 202 s each on 16 vCPUs (Intel Xeon).", "RPBE single point on a slab in our DFT code, with a search for lower electronic states, 2 runs (115 to 129 atoms): 85 to 176 s each on 16 vCPUs (AMD EPYC, Intel Xeon).", "searches for saddles and their ends with a learned potential, and not DFT (129 atoms): 15 s on one shared H100.", "rev-vdW-DF2 force constants of an adsorbate by finite differences in our DFT code, 3 runs (129 atoms): 954 to 2,730 s each on 16 vCPUs (Intel Xeon)."]}